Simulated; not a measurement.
{"material": "amorphous Ge₂₈Ga₁₉Se₅₃", "nominal_atomic_percent": {"Ga": 19.0, "Ge": 28.0, "Se": 53.0}, "how_its_cells_were_made": "A learned potential (a NEP) cooled 6 melts of about 100 atoms (starting temperature 1200 K) at 0.7 K/ps, under 0.3 GPa, and another, PET-MAD, annealed them. VASP, in r²SCAN+rVV10 without spin, then relaxed each glass's atoms and volume at 0 K. The melts were cooled under a load, which was chosen to bring six trial glasses near their measured densities. So fast a quench leaves more disorder than a real glass has, and the composition may really crystallise or unmix.", "cell": "Number 5 of 6. One cell's values scatter about the glass's.", "atoms_in_the_cell": {"Ga": 18, "Ge": 27, "Se": 51}, "structure": {"method": "A learned potential's quench, last relaxed in r²SCAN+rVV10 by our DFT code.", "cubic_cell_side_angstrom": 13.608, "positions_angstrom": {"Ga": [[8.85, 1.29, 7.04], [4.65, 10.26, 4.21], [1.46, 2.93, 0.67], [12.35, 8.99, 13.31], [5.25, 11.33, 10.67], [1.84, 3.1, 10.77], [4.74, 11.42, 0.59], [11.92, 9.38, 3.77], [12.19, 1.67, 12.1], [1.49, 8.48, 5.57], [8.12, 13.23, 12.87], [2.95, 11.84, 7.35], [11.98, 7.68, 7.36], [7.12, 4.69, 9.34], [12.55, 5.19, 12.43], [11.37, 13.36, 4.59], [13.19, 11.22, 6.94], [9.59, 10.61, 6.22]], "Ge": [[4.49, 5.49, 5.44], [10.87, 3.56, 5.37], [8.83, 5.12, 5.54], [8.33, 9.71, 12.39], [7.21, 8.08, 10.83], [6.55, 3.96, 5.38], [4.39, 1.49, 2.26], [12.18, 3.46, 7.47], [4.24, 7.74, 1.69], [6.5, 11.38, 7.24], [10.01, 2.57, 12.88], [4.13, 13.35, 4.09], [4.07, 4.1, 8.43], [11.57, 11.85, 12.34], [10.08, 5.12, 1.66], [6.96, 3.66, 1.12], [5.88, 2.5, 9.31], [1.74, 6.58, 13.28], [0.63, 5.33, 5.93], [0.1, 1.97, 4.19], [3.96, 5.58, 12.38], [7.73, 9.84, 1.34], [1.07, 13.05, 10.88], [0.31, 1.61, 6.75], [6.18, 8.76, 7.56], [9.08, 7.2, 4.09], [8.93, 5.71, 8.04]], "Se": [[10.27, 11.24, 3.99], [1.17, 11.12, 8.76], [8.35, 8.23, 8.71], [6.47, 1.96, 6.89], [10.66, 9.71, 11.52], [13.04, 3.53, 10.77], [1.68, 6.67, 4.12], [2.83, 3.8, 6.35], [2.26, 2.72, 2.94], [5.5, 8.14, 3.62], [11.09, 6.19, 8.96], [3.27, 11.44, 2.57], [11.52, 7.31, 5.02], [6.96, 5.84, 11.49], [8.7, 12.45, 7.61], [8.0, 1.76, 11.8], [0.33, 10.44, 4.69], [6.91, 12.33, 1.24], [3.87, 12.45, 12.25], [3.54, 9.7, 6.29], [7.71, 11.65, 11.03], [0.22, 5.03, 0.91], [13.46, 7.38, 11.8], [2.46, 5.2, 9.78], [11.31, 9.98, 7.84], [3.32, 3.13, 12.71], [4.27, 5.45, 1.36], [6.22, 12.04, 4.81], [13.57, 11.02, 13.26], [10.23, 12.8, 0.39], [11.88, 13.38, 10.55], [12.37, 3.9, 3.52], [5.41, 6.09, 7.79], [12.18, 13.39, 6.87], [2.07, 8.54, 1.07], [5.54, 9.11, 0.13], [9.59, 1.46, 4.74], [2.03, 1.17, 9.45], [10.15, 2.51, 8.6], [7.94, 9.01, 5.55], [10.17, 5.06, 12.59], [0.42, 0.94, 13.43], [0.78, 7.43, 7.62], [7.74, 5.9, 1.8], [6.4, 2.52, 3.36], [9.38, 2.62, 1.55], [2.49, 0.02, 5.82], [5.01, 8.98, 10.2], [4.89, 12.69, 8.61], [12.92, 0.13, 2.9], [11.36, 8.27, 1.68]]}}, "density": {"method": "The volume that VASP's r²SCAN+rVV10 gave after the learned potential's quench.", "known_error": "It was about 4% under the measured density in 32 chalcogenide glasses and films.", "g_per_cm3": 4.77}, "thermal_conductivity": {"method": "Calculated by the harmonic theory of Allen and Feldman, in r²SCAN+rVV10 without spin, by our plane-wave PAW DFT code. That relaxed the cell's atoms again at its volume, to 0.003 eV/Å, and found its force constants by perturbation theory, at 420 eV and Γ. They were interpolated to 4×4×4 wavevectors, with the long-ranged forces of the Born charges. A mode's diffusivity sums its couplings to the others by the heat flux, and we gave that sum's delta function a Gaussian's standard deviation of 0.47 meV, which is four spacings of the lower half of the modes. The modes have Bose–Einstein statistics, and the structure is frozen at every temperature. Anharmonicity, the long free paths of sound waves, any electrons' heat and a film's interfaces are left out.", "known_error": "It usually reads low, and it failed its check on changes. For about 35 chalcogenide glasses and films at room temperature, it gave a median of about 0.75 of the measured value, and 0.6 to 1.15 for eight in ten. Most bulk selenides read about 0.7, as did Ge₂Sb₂Te₅, the best-measured film, while one laboratory's films and two Te-rich glasses mostly read high. It followed the changes among bulk Ge–Ga–Se glasses, but among like tellurides it did worse than assuming none. Other temperatures are unchecked, and many such glasses soften or crystallise below 600 K.", "at_300_k_w_per_m_k": 0.21, "along_x_y_and_z_at_300_k_w_per_m_k": [0.229, 0.221, 0.18], "by_temperature_w_per_m_k": {"100 K": 0.181, "150 K": 0.197, "200 K": 0.204, "250 K": 0.208, "300 K": 0.21, "400 K": 0.212, "500 K": 0.213, "600 K": 0.214}}, "dielectric_response": {"method": "Perturbation theory in r²SCAN+rVV10 by our DFT code, on one shifted k-point, with the ions' part from the harmonic modes at Γ. One soft mode can dominate that part in a cell.", "known_error": "These weren't checked against measurements, and defect levels in a quenched cell's gap can inflate them. In 99 chalcogenide cells the electronic constant was a median 6% above that of a method in VASP, and the static one 9%. In this cell, the program warned that the k-points may be too few for this response.", "electronic_dielectric_constant": 9.88, "static_dielectric_constant": 18.4, "mean_born_charges_e": {"Ga": 2.48, "Ge": 1.84, "Se": -1.85}}, "run_times": ["r²SCAN+rVV10 relaxation, perturbation theory with a field and Allen–Feldman sums in our DFT code (96 atoms): 2,639 s on 16 vCPUs (AMD EPYC)."]}